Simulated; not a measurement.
{"formula": "NaEuRhH6", "space_group": "F-43m", "property": "magnetic ordering temperature, exchange couplings and magnons", "method": {"name": "r²SCAN+U (U = 5.4 eV on Eu) linear response, with a classical Monte Carlo", "program": "The DFT code and UppASD 6.0.2"}, "notes": ["The spins are turned slightly, with all the electrons free to relax, and the energy is mapped on E = −Σ J e·e over pairs of unit vectors, so a positive J favours parallel spins.", "The magnons are from linear spin-wave theory without anisotropy.", "The Curie–Weiss temperature is much rougher than an ordering temperature, and can have the wrong sign where couplings compete.", "A coupling's neighbours are the number of such pairs that an atom of its first site has, on average.", "The remaining notes are on the crystal's structure and ground state.", "r²SCAN can make the volume of a compound of divalent Eu 5% too small.", "r²SCAN can choose the wrong magnetic order in a metal."], "caution": "The crystal's structure or ground state is in some doubt; see the notes after the results.", "structure": {"cell": {"a": 7.332}, "sites": [["Na", "4a", 0, 0, 0], ["Eu", "4b", 0.5, 0.5, 0.5], ["Rh", "4c", 0.25, 0.25, 0.25], ["H", "24g", 0.0233, 0.25, 0.25]], "relaxed_in": "r²SCAN", "starting_structure": "a calculated one, made by putting other elements into a structure from the Materials Project or the Crystallography Open Database and relaxing it with the learned potential PET-OMat"}, "values": {"curie_temperature_K": 1.9, "mean_field_temperature_K": 2.5, "curie_weiss_temperature_K": 2.5, "model_keeps_the_order": true, "magnon_bandwidth_meV": 0.27, "spin_wave_stiffness_meV_Å2": 0.75, "exchange_stiffness_pJ_per_m": 0.02, "mean_spins_with_what_they_induce_μB": {"Eu": 7.0}, "chief_couplings": [{"pair": "Eu–Eu", "distance_Å": 5.18, "neighbours": 12, "J_meV": 0.06}, {"pair": "Eu–Eu", "distance_Å": 7.33, "neighbours": 6, "J_meV": -0.01}]}, "ground_state": {"method": "r²SCAN", "program": "dft", "energy_above_hull_meV_per_atom": 0, "magnetic_order": "ferromagnetic"}, "notes_on_the_results": {"notes": ["Europium's couplings are weak, so they can be sensitive to the PAW data, to the U, and to the orbitals on which that acts, which here are orthogonalised pseudo-atomic ones.", "In this calculation it is an insulator.", "All of one atom's couplings add up to: Eu +0.64 meV. The model fades them out between 7 and 14 Å, and each sum is of the faded ones, though the chief couplings are given whole.", "In the model this order is stable against every small turn, so no spiral, canting or other order lies lower.", "The response is on a k-mesh of 216 points, with a smearing of 0.05 eV.", "The remaining notes are on the crystal's structure and ground state.", "r²SCAN puts europium's filled 4f states too high, which often closes a gap, and then makes its magnetic order unreliable. In that functional the crystal's electrons nearly fill whole bands, so the real one may well be a semiconductor."]}, "run_times": {"this_property": ["r²SCAN+U single point (9 atoms, 6×6×6 k-mesh, spin-polarised, light settings): 7 s on 4 vCPUs (Intel Xeon).", "r²SCAN+U single point with exchange couplings (9 atoms, 6×6×6 k-mesh, spin-polarised): 3.8 min on 4 vCPUs (Intel Xeon).", "UppASD, classical Heisenberg Monte Carlo temperature scan with the model's ground state and spin waves (1 spin and 67 couplings per cell, supercells of some thousands of spins): 80 s on 2 vCPUs (Intel Xeon).", "Together these used 18 vCPU-minutes."]}}